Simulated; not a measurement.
{"material": "amorphous Ti₀.₆Zr₀.₄O₂ on 4H-SiC", "family": "amorphous insulators on GaN and silicon carbide", "design": {"channel": "4H-SiC", "host": "Ti", "guest": "Zr", "share": 0.4, "nitrogen": 0}, "what": "one periodic stack of amorphous Ti₀.₆Zr₀.₄O₂ and 4H-SiC(0001), with two interfaces", "formula": "Ti19Zr13C120H24O76Si120", "method": "Quenched from the melt with the learned potential PET-MAD, and partly relaxed in r²SCAN with the channel's inner planes held. The barriers use this stack's line-up, HSE06 edges for the channel, and dielectric-dependent PBE0 edges for the vibrating glass. The channel is two mirrored halves, whose backs are capped with hydrogen and face each other across a gap.", "check_against_measurements": {"summary": "Barriers for holes were compared with 18 photoemission values from three groups, mostly of simple oxides on GaN. A change of insulator within one group's values was 0.63 eV off, against 1.03 eV for predicting no change, but among the metal oxides alone it was hardly better than predicting no change. Barriers for electrons failed the same check (1.6 eV off, no better than no change), and oxynitrides, the interface's own dipole and the other properties are unchecked.", "properties": {"barrier for holes": {"bar": "missed, with an error in a change of 0.63 eV, where 0.5 was allowed and predicting no change gives 1.03", "least_change_taken_as_resolved": "0.65 eV"}}, "failed": {"barrier for electrons": "an error in a change of 1.63 eV, against a bar of 0.50 and 1.60 for predicting no change"}}, "known_limit": "Against 12 measured cases on GaN and SiC, ten of this method's conduction edges were within about 0.8 eV, as often high as low. MgO's was about 3 eV too low, and that of an oxide of Al and Ti 1.5 eV too high. So a change in the barrier for electrons between insulators was no better than predicting none.", "caveats": ["By our own rule, a cell is partly crystallised if its cations' strongest Bragg peak is over half a perfect crystal's. Glassy ones have 0.15 to 0.4 of it, and some lie between.", "The hybrid's gaps of these glasses can miss those of real films by about 2 eV either way. Silica's is 9.9 eV against a measured 8.9 (Afanas'ev and Stesmans, 2000), and MgO's barriers on GaN are 2.3 eV for holes and 0.1 for electrons, against a measured 1.2 and 2.8 (Supardan and colleagues, 2019)."], "quench_ps": 13.8, "partly_crystallised": false, "strongest_bragg_peak_of_the_cations": 0.305, "barriers_ev": {"electrons": -0.484, "holes": 2.315}, "r2scan_gap_at_one_k_point_ev": 1.616, "largest_force_left_ev_angstrom": 1.037, "structure_from_learned_potential": {"lattice_angstrom": [[9.228, 5.328, 0.0], [-9.228, 5.328, 0.0], [0.0, 0.0, 43.263]], "sites_fractional": [["Si", 0.0022, 0.4994, 0.6351], ["Si", 0.1643, 0.832, 0.6331], ["Si", 0.9982, 0.996, 0.6339], ["Si", 0.169, 0.3333, 0.6332], ["Si", 0.3306, 0.6658, 0.6347], ["Si", 0.3338, 0.1656, 0.6342], ["Si", 0.4992, 0.4978, 0.6341], ["Si", 0.6638, 0.8314, 0.6347], ["Si", 0.502, 0.0031, 0.6338], ["Si", 0.6659, 0.3327, 0.6344], ["Si", 0.8301, 0.6632, 0.6338], ["Si", 0.8382, 0.1657, 0.6343], ["C", 0.1658, 0.6663, 0.6191], ["C", 0.3336, 0.9999, 0.6193], ["C", 0.1666, 0.1644, 0.6196], ["C", 0.3347, 0.5007, 0.6193], ["C", 0.4988, 0.8338, 0.6203], ["C", 0.4993, 0.3314, 0.6191], ["C", 0.6646, 0.6657, 0.6195], ["C", 0.832, 0.9966, 0.6195], ["C", 0.6705, 0.1683, 0.6199], ["C", 0.8335, 0.4979, 0.62], ["C", 0.9967, 0.8302, 0.619], ["C", 0.002, 0.3332, 0.6192], ["Si", 0.1664, 0.6664, 0.5756], ["Si", 0.3335, 0.0001, 0.5755], ["Si", 0.1668, 0.1663, 0.5756], ["Si", 0.3336, 0.5002, 0.5756], ["Si", 0.4996, 0.8334, 0.5759], ["Si", 0.4997, 0.3329, 0.5755], ["Si", 0.6662, 0.6667, 0.5756], ["Si", 0.8329, 0.9991, 0.5757], ["Si", 0.6676, 0.1673, 0.5758], ["Si", 0.8334, 0.4995, 0.5759], ["Si", 0.999, 0.8326, 0.5754], ["Si", 0.0003, 0.3335, 0.5756], ["C", 0.1667, 0.5, 0.5608], ["C", 0.3333, 0.8333, 0.5608], ["C", 0.1667, 1.0, 0.5608], ["C", 0.3333, 0.3333, 0.5608], ["C", 0.5, 0.6667, 0.5608], ["C", 0.5, 0.1667, 0.5608], ["C", 0.6667, 0.5, 0.5608], ["C", 0.8333, 0.8333, 0.5608], ["C", 0.6667, 1.0, 0.5608], ["C", 0.8333, 0.3333, 0.5608], ["C", 0.0, 0.6667, 0.5608], ["C", 0.0, 0.1667, 0.5608], ["Si", 0.1667, 0.5, 0.517], ["Si", 0.3333, 0.8333, 0.517], ["Si", 0.1667, 1.0, 0.517], ["Si", 0.3333, 0.3333, 0.517], ["Si", 0.5, 0.6667, 0.517], ["Si", 0.5, 0.1667, 0.517], ["Si", 0.6667, 0.5, 0.517], ["Si", 0.8333, 0.8333, 0.517], ["Si", 0.6667, 1.0, 0.517], ["Si", 0.8333, 0.3333, 0.517], ["Si", 0.0, 0.6667, 0.517], ["Si", 0.0, 0.1667, 0.517], ["C", 0.1667, 0.6667, 0.5025], ["C", 0.3333, 0.0, 0.5025], ["C", 0.1667, 0.1667, 0.5025], ["C", 0.3333, 0.5, 0.5025], ["C", 0.5, 0.8333, 0.5025], ["C", 0.5, 0.3333, 0.5025], ["C", 0.6667, 0.6667, 0.5025], ["C", 0.8333, 0.0, 0.5025], ["C", 0.6667, 0.1667, 0.5025], ["C", 0.8333, 0.5, 0.5025], ["C", 0.0, 0.8333, 0.5025], ["C", 0.0, 0.3333, 0.5025], ["Si", 0.1667, 0.6667, 0.4588], ["Si", 0.3333, 0.0, 0.4588], ["Si", 0.1667, 0.1667, 0.4588], ["Si", 0.3333, 0.5, 0.4588], ["Si", 0.5, 0.8333, 0.4588], ["Si", 0.5, 0.3333, 0.4588], ["Si", 0.6667, 0.6667, 0.4588], ["Si", 0.8333, 0.0, 0.4588], ["Si", 0.6667, 0.1667, 0.4588], ["Si", 0.8333, 0.5, 0.4588], ["Si", 0.0, 0.8333, 0.4588], ["Si", 0.0, 0.3333, 0.4588], ["C", 1.0, 0.5, 0.4444], ["C", 0.1667, 0.8333, 0.4444], ["C", 0.0, 0.0, 0.4444], ["C", 0.1667, 0.3333, 0.4444], ["C", 0.3333, 0.6667, 0.4444], ["C", 0.3333, 0.1667, 0.4444], ["C", 0.5, 0.5, 0.4444], ["C", 0.6667, 0.8333, 0.4444], ["C", 0.5, 1.0, 0.4444], ["C", 0.6667, 0.3333, 0.4444], ["C", 0.8333, 0.6667, 0.4444], ["C", 0.8333, 0.1667, 0.4444], ["Si", 1.0, 0.5, 0.4006], ["Si", 0.1667, 0.8333, 0.4006], ["Si", 0.0, 0.0, 0.4006], ["Si", 0.1667, 0.3333, 0.4006], ["Si", 0.3333, 0.6667, 0.4006], ["Si", 0.3333, 0.1667, 0.4006], ["Si", 0.5, 0.5, 0.4006], ["Si", 0.6667, 0.8333, 0.4006], ["Si", 0.5, 1.0, 0.4006], ["Si", 0.6667, 0.3333, 0.4006], ["Si", 0.8333, 0.6667, 0.4006], ["Si", 0.8333, 0.1667, 0.4006], ["C", 0.1667, 0.6667, 0.3861], ["C", 0.3333, 0.0, 0.3861], ["C", 0.1667, 0.1667, 0.3861], ["C", 0.3333, 0.5, 0.3861], ["C", 0.5, 0.8333, 0.3861], ["C", 0.5, 0.3333, 0.3861], ["C", 0.6667, 0.6667, 0.3861], ["C", 0.8333, 0.0, 0.3861], ["C", 0.6667, 0.1667, 0.3861], ["C", 0.8333, 0.5, 0.3861], ["C", 0.0, 0.8333, 0.3861], ["C", 0.0, 0.3333, 0.3861], ["H", 0.1667, 0.6667, 0.3613], ["H", 0.3333, 0.0, 0.3613], ["H", 0.1667, 0.1667, 0.3613], ["H", 0.3333, 0.5, 0.3613], ["H", 0.5, 0.8333, 0.3613], ["H", 0.5, 0.3333, 0.3613], ["H", 0.6667, 0.6667, 0.3613], ["H", 0.8333, 0.0, 0.3613], ["H", 0.6667, 0.1667, 0.3613], ["H", 0.8333, 0.5, 0.3613], ["H", 0.0, 0.8333, 0.3613], ["H", 0.0, 0.3333, 0.3613], ["Si", 0.0003, 0.5031, 0.0004], ["Si", 0.17, 0.8365, 0.9984], ["Si", 0.0041, 0.0069, 0.0005], ["Si", 0.1688, 0.3381, 0.9995], ["Si", 0.3354, 0.6727, 0.0002], ["Si", 0.334, 0.1734, 0.9991], ["Si", 0.502, 0.508, 0.9997], ["Si", 0.6719, 0.8393, 1.0], ["Si", 0.5074, 0.0079, 0.9983], ["Si", 0.6678, 0.337, 0.9997], ["Si", 0.8354, 0.6706, 0.0009], ["Si", 0.8361, 0.1706, 0.9996], ["C", 0.1674, 0.67, 0.0144], ["C", 0.337, 0.0052, 0.0125], ["C", 0.1691, 0.1723, 0.0148], ["C", 0.3341, 0.5045, 0.0144], ["C", 0.5038, 0.8391, 0.0138], ["C", 0.5015, 0.3386, 0.0136], ["C", 0.6692, 0.6719, 0.0147], ["C", 0.8364, 0.0051, 0.0148], ["C", 0.6705, 0.1718, 0.0144], ["C", 0.8344, 0.5027, 0.015], ["C", 0.0041, 0.8385, 0.0137], ["C", 0.0019, 0.3367, 0.0141], ["Si", 0.1667, 0.6673, 0.058], ["Si", 0.3341, 0.0009, 0.0572], ["Si", 0.1672, 0.1678, 0.0582], ["Si", 0.3332, 0.5005, 0.058], ["Si", 0.5008, 0.8346, 0.0578], ["Si", 0.5001, 0.3342, 0.0577], ["Si", 0.6669, 0.6675, 0.0582], ["Si", 0.8337, 0.0009, 0.0582], ["Si", 0.6673, 0.1674, 0.0579], ["Si", 0.8334, 0.5001, 0.0583], ["Si", 0.001, 0.8343, 0.0578], ["Si", 0.0003, 0.3337, 0.058], ["C", 0.1667, 0.5, 0.0726], ["C", 0.3333, 0.8333, 0.0726], ["C", 0.1667, 1.0, 0.0726], ["C", 0.3333, 0.3333, 0.0726], ["C", 0.5, 0.6667, 0.0726], ["C", 0.5, 0.1667, 0.0726], ["C", 0.6667, 0.5, 0.0726], ["C", 0.8333, 0.8333, 0.0726], ["C", 0.6667, 1.0, 0.0726], ["C", 0.8333, 0.3333, 0.0726], ["C", 0.0, 0.6667, 0.0726], ["C", 0.0, 0.1667, 0.0726], ["Si", 0.1667, 0.5, 0.1164], ["Si", 0.3333, 0.8333, 0.1164], ["Si", 0.1667, 1.0, 0.1164], ["Si", 0.3333, 0.3333, 0.1164], ["Si", 0.5, 0.6667, 0.1164], ["Si", 0.5, 0.1667, 0.1164], ["Si", 0.6667, 0.5, 0.1164], ["Si", 0.8333, 0.8333, 0.1164], ["Si", 0.6667, 1.0, 0.1164], ["Si", 0.8333, 0.3333, 0.1164], ["Si", 0.0, 0.6667, 0.1164], ["Si", 0.0, 0.1667, 0.1164], ["C", 0.1667, 0.6667, 0.131], ["C", 0.3333, 0.0, 0.131], ["C", 0.1667, 0.1667, 0.131], ["C", 0.3333, 0.5, 0.131], ["C", 0.5, 0.8333, 0.131], ["C", 0.5, 0.3333, 0.131], ["C", 0.6667, 0.6667, 0.131], ["C", 0.8333, 0.0, 0.131], ["C", 0.6667, 0.1667, 0.131], ["C", 0.8333, 0.5, 0.131], ["C", 0.0, 0.8333, 0.131], ["C", 0.0, 0.3333, 0.131], ["Si", 0.1667, 0.6667, 0.1746], ["Si", 0.3333, 0.0, 0.1746], ["Si", 0.1667, 0.1667, 0.1746], ["Si", 0.3333, 0.5, 0.1746], ["Si", 0.5, 0.8333, 0.1746], ["Si", 0.5, 0.3333, 0.1746], ["Si", 0.6667, 0.6667, 0.1746], ["Si", 0.8333, 0.0, 0.1746], ["Si", 0.6667, 0.1667, 0.1746], ["Si", 0.8333, 0.5, 0.1746], ["Si", 0.0, 0.8333, 0.1746], ["Si", 0.0, 0.3333, 0.1746], ["C", 1.0, 0.5, 0.189], ["C", 0.1667, 0.8333, 0.189], ["C", 0.0, 0.0, 0.189], ["C", 0.1667, 0.3333, 0.189], ["C", 0.3333, 0.6667, 0.189], ["C", 0.3333, 0.1667, 0.189], ["C", 0.5, 0.5, 0.189], ["C", 0.6667, 0.8333, 0.189], ["C", 0.5, 1.0, 0.189], ["C", 0.6667, 0.3333, 0.189], ["C", 0.8333, 0.6667, 0.189], ["C", 0.8333, 0.1667, 0.189], ["Si", 1.0, 0.5, 0.2328], ["Si", 0.1667, 0.8333, 0.2328], ["Si", 0.0, 0.0, 0.2328], ["Si", 0.1667, 0.3333, 0.2328], ["Si", 0.3333, 0.6667, 0.2328], ["Si", 0.3333, 0.1667, 0.2328], ["Si", 0.5, 0.5, 0.2328], ["Si", 0.6667, 0.8333, 0.2328], ["Si", 0.5, 1.0, 0.2328], ["Si", 0.6667, 0.3333, 0.2328], ["Si", 0.8333, 0.6667, 0.2328], ["Si", 0.8333, 0.1667, 0.2328], ["C", 0.1667, 0.6667, 0.2474], ["C", 0.3333, 0.0, 0.2474], ["C", 0.1667, 0.1667, 0.2474], ["C", 0.3333, 0.5, 0.2474], ["C", 0.5, 0.8333, 0.2474], ["C", 0.5, 0.3333, 0.2474], ["C", 0.6667, 0.6667, 0.2474], ["C", 0.8333, 0.0, 0.2474], ["C", 0.6667, 0.1667, 0.2474], ["C", 0.8333, 0.5, 0.2474], ["C", 0.0, 0.8333, 0.2474], ["C", 0.0, 0.3333, 0.2474], ["H", 0.1667, 0.6667, 0.2721], ["H", 0.3333, 0.0, 0.2721], ["H", 0.1667, 0.1667, 0.2721], ["H", 0.3333, 0.5, 0.2721], ["H", 0.5, 0.8333, 0.2721], ["H", 0.5, 0.3333, 0.2721], ["H", 0.6667, 0.6667, 0.2721], ["H", 0.8333, 0.0, 0.2721], ["H", 0.6667, 0.1667, 0.2721], ["H", 0.8333, 0.5, 0.2721], ["H", 0.0, 0.8333, 0.2721], ["H", 0.0, 0.3333, 0.2721], ["O", 0.4987, 0.8535, 0.7346], ["O", 0.3381, 0.6822, 0.9625], ["Zr", 0.814, 0.5122, 0.9337], ["Zr", 0.4233, 0.5968, 0.9281], ["Ti", 0.6688, 0.5139, 0.698], ["Ti", 0.1509, 0.4415, 0.8459], ["O", 0.0063, 0.021, 0.9625], ["Ti", 0.7469, 0.317, 0.7588], ["O", 0.5157, 0.8408, 0.8452], ["O", 0.7578, 0.0433, 0.9069], ["O", 0.1795, 0.0318, 0.8309], ["Ti", 0.1313, 0.9487, 0.701], ["O", 0.35, 0.3845, 0.9086], ["O", 0.8648, 0.9252, 0.854], ["O", 0.9147, 0.7183, 0.8492], ["O", 0.8556, 0.1578, 0.6716], ["O", 0.0075, 0.607, 0.9066], ["O", 0.4219, 0.3536, 0.8182], ["O", 0.2918, 0.7681, 0.7921], ["O", 0.0008, 0.3727, 0.8759], ["Zr", 0.911, 0.5333, 0.8616], ["O", 0.5004, 0.5279, 0.9625], ["O", 0.9507, 0.5261, 0.7774], ["O", 0.6373, 0.6431, 0.726], ["O", 0.73, 0.3785, 0.8427], ["O", 0.1884, 0.6587, 0.7412], ["O", 0.3381, 0.5029, 0.723], ["O", 0.8091, 0.3237, 0.9161], ["O", 0.1967, 0.0807, 0.9021], ["O", 0.5133, 0.031, 0.6716], ["Ti", 0.1341, 0.5757, 0.7865], ["O", 0.8333, 0.6603, 0.9635], ["O", 0.5046, 0.3487, 0.7211], ["Ti", 0.6658, 0.1363, 0.9294], ["O", 0.6915, 0.8532, 0.9619], ["O", 0.0158, 0.4994, 0.6724], ["Ti", 0.2846, 0.0617, 0.8682], ["O", 0.5469, 0.0896, 0.8967], ["O", 0.3392, 0.1662, 0.6732], ["O", 0.0016, 0.9933, 0.672], ["O", 0.5778, 0.6428, 0.8959], ["O", 0.4286, 0.7924, 0.9086], ["O", 0.7208, 0.8972, 0.7985], ["Ti", 0.9625, 0.1327, 0.7024], ["Zr", 0.5522, 0.2474, 0.8212], ["Zr", 0.5152, 0.4784, 0.7638], ["O", 0.3208, 0.1863, 0.9615], ["O", 0.0435, 0.3081, 0.72], ["O", 0.9928, 0.4979, 0.962], ["O", 0.089, 0.5754, 0.8322], ["O", 0.1535, 0.8409, 0.6705], ["O", 0.1278, 0.2513, 0.8478], ["O", 0.0283, 0.1838, 0.914], ["O", 0.6371, 0.6474, 0.8403], ["O", 0.3394, 0.5359, 0.8551], ["Ti", 0.9158, 0.6693, 0.7567], ["O", 0.8063, 0.6416, 0.6716], ["O", 0.4718, 0.6166, 0.7866], ["Zr", 0.197, 0.2396, 0.8009], ["O", 0.2099, 0.5387, 0.9154], ["O", 0.8573, 0.8484, 0.9111], ["Ti", 0.7739, 0.7337, 0.8774], ["O", 0.8307, 0.1654, 0.8342], ["Zr", 0.9165, 0.8655, 0.8107], ["Ti", 0.3427, 0.8581, 0.7466], ["Zr", 0.0193, 0.367, 0.9269], ["Ti", 0.4555, 0.9138, 0.8761], ["Zr", 0.3054, 0.3168, 0.7073], ["O", 0.8394, 0.1676, 0.961], ["O", 0.5323, 0.0268, 0.9607], ["Ti", 0.5649, 0.7445, 0.8171], ["O", 0.411, 0.0208, 0.8387], ["O", 0.8081, 0.9772, 0.7244], ["Ti", 0.2565, 0.9184, 0.8064], ["O", 0.0621, 0.8147, 0.7904], ["O", 0.3244, 0.9834, 0.7185], ["O", 0.1793, 0.3352, 0.6712], ["O", 0.6411, 0.1513, 0.7926], ["O", 0.3539, 0.0224, 0.776], ["O", 0.6389, 0.1934, 0.7286], ["O", 0.9973, 0.0725, 0.7938], ["Zr", 0.4698, 0.4566, 0.8652], ["O", 0.8764, 0.2528, 0.7678], ["Zr", 0.9235, 0.126, 0.8691], ["Ti", 0.5062, 0.1574, 0.6983], ["O", 0.1606, 0.4206, 0.8004], ["Ti", 0.2196, 0.2154, 0.9306], ["Zr", 0.2174, 0.7367, 0.9247], ["O", 0.263, 0.8756, 0.8855], ["Zr", 0.1707, 0.52, 0.7032], ["O", 0.1653, 0.3384, 0.9611], ["O", 0.1755, 0.8271, 0.9607], ["O", 0.7924, 0.6955, 0.7802], ["O", 0.6241, 0.3752, 0.7812], ["O", 0.6718, 0.3386, 0.9618], ["O", 0.1335, 0.1156, 0.7182], ["Ti", 0.7876, 0.1057, 0.7951], ["O", 0.5025, 0.4854, 0.6721], ["O", 0.6494, 0.332, 0.673], ["O", 0.3187, 0.6567, 0.6721], ["O", 0.3101, 0.3059, 0.762], ["Ti", 0.846, 0.9763, 0.9369], ["O", 0.7461, 0.5449, 0.8917], ["O", 0.4407, 0.2473, 0.867], ["Ti", 0.6408, 0.8195, 0.7146], ["O", 0.7921, 0.5011, 0.7321], ["O", 0.6512, 0.8252, 0.6729], ["O", 0.0124, 0.8121, 0.7277]]}, "structure_after_r2scan": {"lattice_angstrom": [[9.228, 5.328, 0.0], [-9.228, 5.328, 0.0], [0.0, 0.0, 43.263]], "sites_fractional": [["Si", 0.999, 0.4973, 0.6339], ["Si", 0.164, 0.8315, 0.6332], ["Si", 0.9975, 0.9946, 0.6338], ["Si", 0.1661, 0.3307, 0.6333], ["Si", 0.328, 0.6641, 0.6345], ["Si", 0.3329, 0.1636, 0.6341], ["Si", 0.4981, 0.4958, 0.6337], ["Si", 0.663, 0.8294, 0.6338], ["Si", 0.5004, 0.0012, 0.6336], ["Si", 0.665, 0.3307, 0.6335], ["Si", 0.8294, 0.6614, 0.6329], ["Si", 0.8363, 0.1633, 0.6339], ["C", 0.164, 0.6656, 0.6189], ["C", 0.3327, 0.9983, 0.6192], ["C", 0.1657, 0.163, 0.6197], ["C", 0.3329, 0.4987, 0.6196], ["C", 0.4974, 0.8321, 0.6203], ["C", 0.4982, 0.3297, 0.6189], ["C", 0.6637, 0.6638, 0.6192], ["C", 0.8313, 0.995, 0.6193], ["C", 0.669, 0.166, 0.6197], ["C", 0.8316, 0.4962, 0.6192], ["C", 0.9963, 0.829, 0.6191], ["C", 0.0002, 0.3312, 0.6189], ["Si", 0.1661, 0.6665, 0.5755], ["Si", 0.3333, 0.9998, 0.5754], ["Si", 0.1666, 0.166, 0.5756], ["Si", 0.3333, 0.4999, 0.5756], ["Si", 0.4992, 0.8331, 0.5758], ["Si", 0.4994, 0.3325, 0.5753], ["Si", 0.666, 0.6662, 0.5754], ["Si", 0.833, 0.9989, 0.5755], ["Si", 0.6674, 0.1668, 0.5756], ["Si", 0.8331, 0.4991, 0.5754], ["Si", 0.999, 0.8323, 0.5753], ["Si", 0.0001, 0.333, 0.5755], ["C", 0.1667, 0.5, 0.5608], ["C", 0.3333, 0.8333, 0.5608], ["C", 0.1667, 1.0, 0.5608], ["C", 0.3333, 0.3333, 0.5608], ["C", 0.5, 0.6667, 0.5608], ["C", 0.5, 0.1667, 0.5608], ["C", 0.6667, 0.5, 0.5608], ["C", 0.8333, 0.8333, 0.5608], ["C", 0.6667, 1.0, 0.5608], ["C", 0.8333, 0.3333, 0.5608], ["C", 0.0, 0.6667, 0.5608], ["C", 0.0, 0.1667, 0.5608], ["Si", 0.1667, 0.5, 0.517], ["Si", 0.3333, 0.8333, 0.517], ["Si", 0.1667, 1.0, 0.517], ["Si", 0.3333, 0.3333, 0.517], ["Si", 0.5, 0.6667, 0.517], ["Si", 0.5, 0.1667, 0.517], ["Si", 0.6667, 0.5, 0.517], ["Si", 0.8333, 0.8333, 0.517], ["Si", 0.6667, 1.0, 0.517], ["Si", 0.8333, 0.3333, 0.517], ["Si", 0.0, 0.6667, 0.517], ["Si", 0.0, 0.1667, 0.517], ["C", 0.1667, 0.6667, 0.5025], ["C", 0.3333, 0.0, 0.5025], ["C", 0.1667, 0.1667, 0.5025], ["C", 0.3333, 0.5, 0.5025], ["C", 0.5, 0.8333, 0.5025], ["C", 0.5, 0.3333, 0.5025], ["C", 0.6667, 0.6667, 0.5025], ["C", 0.8333, 0.0, 0.5025], ["C", 0.6667, 0.1667, 0.5025], ["C", 0.8333, 0.5, 0.5025], ["C", 0.0, 0.8333, 0.5025], ["C", 0.0, 0.3333, 0.5025], ["Si", 0.1667, 0.6667, 0.4588], ["Si", 0.3333, 0.0, 0.4588], ["Si", 0.1667, 0.1667, 0.4588], ["Si", 0.3333, 0.5, 0.4588], ["Si", 0.5, 0.8333, 0.4588], ["Si", 0.5, 0.3333, 0.4588], ["Si", 0.6667, 0.6667, 0.4588], ["Si", 0.8333, 0.0, 0.4588], ["Si", 0.6667, 0.1667, 0.4588], ["Si", 0.8333, 0.5, 0.4588], ["Si", 0.0, 0.8333, 0.4588], ["Si", 0.0, 0.3333, 0.4588], ["C", 1.0, 0.5, 0.4444], ["C", 0.1667, 0.8333, 0.4444], ["C", 0.0, 0.0, 0.4444], ["C", 0.1667, 0.3333, 0.4444], ["C", 0.3333, 0.6667, 0.4444], ["C", 0.3333, 0.1667, 0.4444], ["C", 0.5, 0.5, 0.4444], ["C", 0.6667, 0.8333, 0.4444], ["C", 0.5, 1.0, 0.4444], ["C", 0.6667, 0.3333, 0.4444], ["C", 0.8333, 0.6667, 0.4444], ["C", 0.8333, 0.1667, 0.4444], ["Si", 1.0, 0.5, 0.4006], ["Si", 0.1667, 0.8333, 0.4006], ["Si", 0.0, 0.0, 0.4006], ["Si", 0.1667, 0.3333, 0.4006], ["Si", 0.3333, 0.6667, 0.4006], ["Si", 0.3333, 0.1667, 0.4006], ["Si", 0.5, 0.5, 0.4006], ["Si", 0.6667, 0.8333, 0.4006], ["Si", 0.5, 1.0, 0.4006], ["Si", 0.6667, 0.3333, 0.4006], ["Si", 0.8333, 0.6667, 0.4006], ["Si", 0.8333, 0.1667, 0.4006], ["C", 0.1667, 0.6667, 0.3861], ["C", 0.3333, 0.0, 0.3861], ["C", 0.1667, 0.1667, 0.3861], ["C", 0.3333, 0.5, 0.3861], ["C", 0.5, 0.8333, 0.3861], ["C", 0.5, 0.3333, 0.3861], ["C", 0.6667, 0.6667, 0.3861], ["C", 0.8333, 0.0, 0.3861], ["C", 0.6667, 0.1667, 0.3861], ["C", 0.8333, 0.5, 0.3861], ["C", 0.0, 0.8333, 0.3861], ["C", 0.0, 0.3333, 0.3861], ["H", 0.1667, 0.6667, 0.3613], ["H", 0.3333, 0.0, 0.3613], ["H", 0.1667, 0.1667, 0.3613], ["H", 0.3333, 0.5, 0.3613], ["H", 0.5, 0.8333, 0.3613], ["H", 0.5, 0.3333, 0.3613], ["H", 0.6667, 0.6667, 0.3613], ["H", 0.8333, 0.0, 0.3613], ["H", 0.6667, 0.1667, 0.3613], ["H", 0.8333, 0.5, 0.3613], ["H", 0.0, 0.8333, 0.3613], ["H", 0.0, 0.3333, 0.3613], ["Si", 0.0, 0.4996, 0.0005], ["Si", 0.1691, 0.8328, 0.9984], ["Si", 0.0031, 0.0037, 0.9998], ["Si", 0.1673, 0.3342, 0.9994], ["Si", 0.334, 0.6679, 0.0003], ["Si", 0.3328, 0.1693, 0.9994], ["Si", 0.5012, 0.5035, 0.0], ["Si", 0.6705, 0.8355, 0.0001], ["Si", 0.5056, 0.0043, 0.9986], ["Si", 0.6665, 0.3326, 0.9998], ["Si", 0.8343, 0.6676, 0.0006], ["Si", 0.8345, 0.1669, 0.9992], ["C", 0.1668, 0.6667, 0.0144], ["C", 0.3357, 0.0019, 0.0126], ["C", 0.1677, 0.1689, 0.0146], ["C", 0.3331, 0.5005, 0.0144], ["C", 0.5023, 0.8355, 0.0136], ["C", 0.5008, 0.3349, 0.0137], ["C", 0.6683, 0.6686, 0.0146], ["C", 0.8358, 0.0021, 0.0144], ["C", 0.6696, 0.1684, 0.0143], ["C", 0.8337, 0.4999, 0.0146], ["C", 0.0031, 0.8358, 0.0133], ["C", 0.0007, 0.3333, 0.0139], ["Si", 0.1664, 0.6666, 0.058], ["Si", 0.3338, 0.0002, 0.0573], ["Si", 0.1668, 0.1671, 0.0581], ["Si", 0.3329, 0.4997, 0.058], ["Si", 0.5005, 0.8339, 0.0577], ["Si", 0.5, 0.3335, 0.0578], ["Si", 0.6668, 0.667, 0.0582], ["Si", 0.8338, 0.0005, 0.0581], ["Si", 0.6673, 0.1668, 0.058], ["Si", 0.8332, 0.4996, 0.0582], ["Si", 0.0008, 0.8339, 0.0577], ["Si", 1.0, 0.333, 0.0579], ["C", 0.1667, 0.5, 0.0726], ["C", 0.3333, 0.8333, 0.0726], ["C", 0.1667, 1.0, 0.0726], ["C", 0.3333, 0.3333, 0.0726], ["C", 0.5, 0.6667, 0.0726], ["C", 0.5, 0.1667, 0.0726], ["C", 0.6667, 0.5, 0.0726], ["C", 0.8333, 0.8333, 0.0726], ["C", 0.6667, 1.0, 0.0726], ["C", 0.8333, 0.3333, 0.0726], ["C", 0.0, 0.6667, 0.0726], ["C", 0.0, 0.1667, 0.0726], ["Si", 0.1667, 0.5, 0.1164], ["Si", 0.3333, 0.8333, 0.1164], ["Si", 0.1667, 1.0, 0.1164], ["Si", 0.3333, 0.3333, 0.1164], ["Si", 0.5, 0.6667, 0.1164], ["Si", 0.5, 0.1667, 0.1164], ["Si", 0.6667, 0.5, 0.1164], ["Si", 0.8333, 0.8333, 0.1164], ["Si", 0.6667, 1.0, 0.1164], ["Si", 0.8333, 0.3333, 0.1164], ["Si", 0.0, 0.6667, 0.1164], ["Si", 0.0, 0.1667, 0.1164], ["C", 0.1667, 0.6667, 0.131], ["C", 0.3333, 0.0, 0.131], ["C", 0.1667, 0.1667, 0.131], ["C", 0.3333, 0.5, 0.131], ["C", 0.5, 0.8333, 0.131], ["C", 0.5, 0.3333, 0.131], ["C", 0.6667, 0.6667, 0.131], ["C", 0.8333, 0.0, 0.131], ["C", 0.6667, 0.1667, 0.131], ["C", 0.8333, 0.5, 0.131], ["C", 0.0, 0.8333, 0.131], ["C", 0.0, 0.3333, 0.131], ["Si", 0.1667, 0.6667, 0.1746], ["Si", 0.3333, 0.0, 0.1746], ["Si", 0.1667, 0.1667, 0.1746], ["Si", 0.3333, 0.5, 0.1746], ["Si", 0.5, 0.8333, 0.1746], ["Si", 0.5, 0.3333, 0.1746], ["Si", 0.6667, 0.6667, 0.1746], ["Si", 0.8333, 0.0, 0.1746], ["Si", 0.6667, 0.1667, 0.1746], ["Si", 0.8333, 0.5, 0.1746], ["Si", 0.0, 0.8333, 0.1746], ["Si", 0.0, 0.3333, 0.1746], ["C", 1.0, 0.5, 0.189], ["C", 0.1667, 0.8333, 0.189], ["C", 0.0, 0.0, 0.189], ["C", 0.1667, 0.3333, 0.189], ["C", 0.3333, 0.6667, 0.189], ["C", 0.3333, 0.1667, 0.189], ["C", 0.5, 0.5, 0.189], ["C", 0.6667, 0.8333, 0.189], ["C", 0.5, 1.0, 0.189], ["C", 0.6667, 0.3333, 0.189], ["C", 0.8333, 0.6667, 0.189], ["C", 0.8333, 0.1667, 0.189], ["Si", 1.0, 0.5, 0.2328], ["Si", 0.1667, 0.8333, 0.2328], ["Si", 0.0, 0.0, 0.2328], ["Si", 0.1667, 0.3333, 0.2328], ["Si", 0.3333, 0.6667, 0.2328], ["Si", 0.3333, 0.1667, 0.2328], ["Si", 0.5, 0.5, 0.2328], ["Si", 0.6667, 0.8333, 0.2328], ["Si", 0.5, 1.0, 0.2328], ["Si", 0.6667, 0.3333, 0.2328], ["Si", 0.8333, 0.6667, 0.2328], ["Si", 0.8333, 0.1667, 0.2328], ["C", 0.1667, 0.6667, 0.2474], ["C", 0.3333, 0.0, 0.2474], ["C", 0.1667, 0.1667, 0.2474], ["C", 0.3333, 0.5, 0.2474], ["C", 0.5, 0.8333, 0.2474], ["C", 0.5, 0.3333, 0.2474], ["C", 0.6667, 0.6667, 0.2474], ["C", 0.8333, 0.0, 0.2474], ["C", 0.6667, 0.1667, 0.2474], ["C", 0.8333, 0.5, 0.2474], ["C", 0.0, 0.8333, 0.2474], ["C", 0.0, 0.3333, 0.2474], ["H", 0.1667, 0.6667, 0.2721], ["H", 0.3333, 0.0, 0.2721], ["H", 0.1667, 0.1667, 0.2721], ["H", 0.3333, 0.5, 0.2721], ["H", 0.5, 0.8333, 0.2721], ["H", 0.5, 0.3333, 0.2721], ["H", 0.6667, 0.6667, 0.2721], ["H", 0.8333, 0.0, 0.2721], ["H", 0.6667, 0.1667, 0.2721], ["H", 0.8333, 0.5, 0.2721], ["H", 0.0, 0.8333, 0.2721], ["H", 0.0, 0.3333, 0.2721], ["O", 0.4981, 0.8359, 0.7311], ["O", 0.3312, 0.6671, 0.9625], ["Zr", 0.8147, 0.5054, 0.9353], ["Zr", 0.4154, 0.5757, 0.9287], ["Ti", 0.6714, 0.5033, 0.6959], ["Ti", 0.1415, 0.426, 0.8413], ["O", 0.0061, 0.0199, 0.9615], ["Ti", 0.7466, 0.3077, 0.7595], ["O", 0.5101, 0.8243, 0.8454], ["O", 0.7397, 0.0282, 0.9063], ["O", 0.1483, 0.9622, 0.8395], ["Ti", 0.1303, 0.9526, 0.7009], ["O", 0.3355, 0.362, 0.9087], ["O", 0.859, 0.9089, 0.8533], ["O", 0.8997, 0.6918, 0.8498], ["O", 0.8508, 0.1534, 0.6711], ["O", 0.0059, 0.5919, 0.9073], ["O", 0.4164, 0.3468, 0.8179], ["O", 0.3097, 0.795, 0.7858], ["O", 0.9946, 0.3586, 0.8726], ["Zr", 0.8951, 0.5052, 0.8634], ["O", 0.4994, 0.5161, 0.9626], ["O", 0.9444, 0.5043, 0.7736], ["O", 0.6376, 0.635, 0.725], ["O", 0.7166, 0.3613, 0.8421], ["O", 0.176, 0.6559, 0.7374], ["O", 0.3285, 0.5023, 0.7192], ["O", 0.806, 0.3155, 0.9143], ["O", 0.1882, 0.0596, 0.9041], ["O", 0.5082, 0.0282, 0.6716], ["Ti", 0.1264, 0.5899, 0.7887], ["O", 0.8316, 0.6572, 0.963], ["O", 0.5075, 0.3398, 0.7199], ["Ti", 0.6593, 0.1306, 0.9296], ["O", 0.6891, 0.8473, 0.9619], ["O", 0.0044, 0.4942, 0.6712], ["Ti", 0.2782, 0.0301, 0.8722], ["O", 0.5301, 0.0798, 0.8982], ["O", 0.3379, 0.1623, 0.6732], ["O", 0.002, 0.9915, 0.672], ["O", 0.5661, 0.618, 0.8955], ["O", 0.432, 0.7755, 0.91], ["O", 0.7264, 0.8868, 0.799], ["Ti", 0.959, 0.1329, 0.7021], ["Zr", 0.5313, 0.2282, 0.8213], ["Zr", 0.5413, 0.4871, 0.7629], ["O", 0.3182, 0.1778, 0.9617], ["O", 0.0208, 0.3024, 0.7207], ["O", 0.9929, 0.4916, 0.9617], ["O", 0.0814, 0.5728, 0.8317], ["O", 0.1572, 0.8462, 0.6708], ["O", 0.1047, 0.2318, 0.8394], ["O", 0.0183, 0.1715, 0.9122], ["O", 0.6304, 0.6292, 0.8408], ["O", 0.3237, 0.5114, 0.8539], ["Ti", 0.9194, 0.6615, 0.755], ["O", 0.807, 0.6383, 0.6708], ["O", 0.4836, 0.6137, 0.786], ["Zr", 0.2126, 0.2251, 0.7954], ["O", 0.2054, 0.5226, 0.915], ["O", 0.8458, 0.8397, 0.9104], ["Ti", 0.7665, 0.715, 0.8772], ["O", 0.7906, 0.1294, 0.8374], ["Zr", 0.9221, 0.8456, 0.812], ["Ti", 0.3377, 0.8348, 0.742], ["Zr", 0.0139, 0.356, 0.9263], ["Ti", 0.465, 0.9001, 0.8789], ["Zr", 0.313, 0.3223, 0.7065], ["O", 0.8365, 0.1626, 0.9602], ["O", 0.5285, 0.02, 0.9609], ["Ti", 0.5685, 0.7333, 0.8178], ["O", 0.4063, 0.0031, 0.8396], ["O", 0.8091, 0.9722, 0.7236], ["Ti", 0.2561, 0.9216, 0.8084], ["O", 0.0641, 0.7782, 0.7906], ["O", 0.3296, 0.9892, 0.7221], ["O", 0.1693, 0.3285, 0.6715], ["O", 0.6041, 0.1195, 0.791], ["O", 0.3239, 0.0837, 0.7889], ["O", 0.6455, 0.1902, 0.728], ["O", 0.031, 0.0358, 0.7911], ["Zr", 0.4546, 0.4355, 0.8655], ["O", 0.8591, 0.2279, 0.7735], ["Zr", 0.9192, 0.1124, 0.8672], ["Ti", 0.5044, 0.1535, 0.6991], ["O", 0.1647, 0.441, 0.7968], ["Ti", 0.2067, 0.1954, 0.9321], ["Zr", 0.2136, 0.7189, 0.9266], ["O", 0.2679, 0.8525, 0.8873], ["Zr", 0.1568, 0.5094, 0.7015], ["O", 0.1604, 0.3294, 0.9607], ["O", 0.1743, 0.82, 0.9607], ["O", 0.7927, 0.6812, 0.7792], ["O", 0.624, 0.3625, 0.7811], ["O", 0.6711, 0.3296, 0.9617], ["O", 0.136, 0.1222, 0.7179], ["Ti", 0.7464, 0.078, 0.7977], ["O", 0.5019, 0.4813, 0.6718], ["O", 0.6504, 0.3301, 0.6722], ["O", 0.3095, 0.6548, 0.6716], ["O", 0.3265, 0.3272, 0.759], ["Ti", 0.8383, 0.968, 0.9363], ["O", 0.7452, 0.5317, 0.8931], ["O", 0.4212, 0.226, 0.8656], ["Ti", 0.6456, 0.812, 0.7132], ["O", 0.7874, 0.4963, 0.7312], ["O", 0.652, 0.8196, 0.6719], ["O", 0.0108, 0.8122, 0.7273]]}, "definitions": "The barrier for holes is the channel's valence edge less the insulator's, and that for electrons is the insulator's conduction edge less the channel's. By our own rule, the glass's valence edge passes over one filled level for every 20 anions, which in oxides usually puts it 0.2 to 0.7 eV under the highest, and with nitrogen can put it further. Its conduction edge passes over up to as many empty levels that are spread over fewer than ten atoms.", "run_times": ["r²SCAN and HSE06 on the channel's crystal (8 atoms): 8 s on 16 vCPUs (Intel Xeon).", "melt, quench and vibrations of the glass with PET-MAD, 6 runs (105 atoms): 2,243 to 2,755 s each on 4 vCPUs (AMD EPYC).", "r²SCAN relaxation of the glass in the DFT code, 6 runs (105 atoms): 144 to 437 s each on 16 vCPUs (AMD EPYC, Intel Xeon).", "levels of the glass in the DFT code, once with HSE06 and twice with dielectric-dependent PBE0, 6 runs (105 atoms): 324 to 544 s each on 16 vCPUs (AMD EPYC, Intel Xeon).", "melt and quench of the insulator on the channel with PET-MAD, 10 runs (276 atoms): 504 to 1,427 s each on 16 vCPUs (AMD EPYC, Intel Xeon).", "r²SCAN relaxation of the stack in the DFT code, 10 runs (372 atoms): 204 to 576 s each on 16 vCPUs (Intel Xeon)."]}